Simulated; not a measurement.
{"formula": "Cs2PbO3", "space_group": "Cmcm", "property": "elastic stiffness", "method": {"name": "r²SCAN, from the stresses under strains of about 1% with the atoms relaxed, at 0 K", "program": "dft", "known_error": "In our tests of r²SCAN on semiconductors and insulators without moments, the bulk modulus was typically 6% from the measured one (167 crystals), and the shear modulus 4%, mostly too high (57)."}, "notes": ["The constants are the independent ones, in Voigt's notation, with x along a and y in the plane of a and b.", "The first three moduli are a polycrystal's, as Hill's means of Reuss's and Voigt's bounds, and they give the sound speeds and the Debye temperature. The hydrostatic bulk modulus is a single crystal's, in the limit of zero pressure. The minimum conductivity is Cahill's estimate of what vibrations alone would carry in the same solid fully disordered, at high temperature, and isn't the crystal's.", "An elastically stable crystal can still have unstable vibrations.", "The values leave out spin–orbit coupling.", "The remaining notes are on the crystal's structure and ground state.", "The gap in r²SCAN is typically 20 to 30% too narrow, by our tests."], "caution": "Some of these results are doubtful; see the notes after them.", "values": {"bulk_modulus_GPa": 42.0, "shear_modulus_GPa": 12.6, "young_modulus_GPa": 34.4, "poisson_ratio": 0.36, "elastically_stable": true, "elastic_constants_GPa": {"C11": 72.2, "C12": 28.4, "C13": 15.4, "C22": 66.2, "C23": 28.8, "C33": 97.2, "C44": 24.1, "C55": 1.9, "C66": 12.1}, "density_g_per_cm3": 6.37, "hydrostatic_bulk_modulus_GPa": 41.7, "bulk_modulus_bounds_GPa": [41.7, 42.3], "shear_modulus_bounds_GPa": [6.8, 18.5], "universal_anisotropy_index": 8.7, "bulk_over_shear_modulus": 3.33, "young_moduli_along_x_y_z_GPa": [59.9, 49.5, 84.5], "linear_compressibilities_along_x_y_z_per_TPa": [9.19, 8.4, 6.34], "longitudinal_sound_speed_km_per_s": 3.04, "transverse_sound_speed_km_per_s": 1.41, "mean_sound_speed_km_per_s": 1.59, "debye_temperature_K": 167, "minimum_lattice_thermal_conductivity_W_per_m_K": 0.41}, "structure": {"cell": {"a": 11.377, "b": 7.846, "c": 6.087}, "sites": [["Cs", "8g", 0.1627, 0.146, 0.25], ["Pb", "4c", 0, 0.5888, 0.25], ["O", "4c", 0, 0.8489, 0.25], ["O", "8e", 0.3757, 0, 0]], "relaxed_in": "r²SCAN", "starting_structure": "a calculated one from the Materials Project"}, "ground_state": {"method": "r²SCAN", "program": "dft", "energy_above_hull_meV_per_atom": 0, "magnetic_order": "none"}, "notes_on_the_results": {"notes": ["The crystal is so anisotropic that its polycrystal's shear modulus, and what follows from that, is only a rough guide.", "The remaining notes are on the crystal's structure and ground state.", "The crystal's relaxation began in space group Cmc2_1 with 12 atoms in the primitive cell, and ended within 0.03 Å of the higher symmetry of space group Cmcm."]}, "run_times": {"this_property": ["r²SCAN relaxation in a fixed cell for the elastic constants, 7 runs (12 atoms, 72 k-points): from 7 s (1 step) to 22 s (4 steps) on 16 vCPUs (AMD EPYC), summing to 1.7 min."]}}